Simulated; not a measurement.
{"formula": "Ag4Ge2Te5", "space_group": "R-3m", "property": "electric field gradients and quadrupole couplings", "method": {"name": "r²SCAN+rVV10", "program": "dft", "known_error": "In our tests on 74 crystals, 83 quadrupole couplings of various elements lay typically 10% from the measured ones, and within 25% four times in five, though small ones can be far off."}, "notes": ["The gradients are for atoms at rest. Vzz is the tensor's principal value of largest size. A coupling is the size of eQVzz/h, for the isotope's tabulated quadrupole moment Q (Stone, IAEA, INDC(NDS)-0833, 2021). A site's number counts its element's sites in the structure's order.", "Spin–orbit coupling is left out, which can move the gradients at and beside Te. In our tests it moved some heavy elements' by next to nothing, and Bi's in Bi₂Se₃ by over half."], "caution": "Some of these results are doubtful; see the notes after them.", "structure": {"cell": {"a": 4.239, "c": 57.159}, "sites": [["Ag", "6c", 0, 0, 0.0832], ["Ag", "6c", 0, 0, 0.1809], ["Ge", "6c", 0, 0, 0.3629], ["Te", "3a", 0, 0, 0], ["Te", "6c", 0, 0, 0.1304], ["Te", "6c", 0, 0, 0.2746]], "relaxed_in": "r²SCAN+rVV10", "starting_structure": "a calculated one from the Alexandria database"}, "values": {"sites": {"Ag1": {"Vzz_1e21_V_per_m2": -4.4, "asymmetry": 0.0}, "Ag2": {"Vzz_1e21_V_per_m2": 1.9, "asymmetry": 0.0}, "Ge": {"Vzz_1e21_V_per_m2": 0.38, "asymmetry": 0.0, "Vzz_axis": "along c", "isotope": "73Ge", "quadrupole_coupling_size_MHz": 1.79, "highest_NQR_line_MHz": 0.299}, "Te1": {"Vzz_1e21_V_per_m2": -3.52, "asymmetry": 0.0}, "Te2": {"Vzz_1e21_V_per_m2": -1.23, "asymmetry": 0.0}, "Te3": {"Vzz_1e21_V_per_m2": -2.43, "asymmetry": 0.0}}}, "ground_state": {"method": "r²SCAN+rVV10", "program": "dft", "energy_above_hull_meV_per_atom": 89, "magnetic_order": "none"}, "notes_on_the_results": {"notes": ["At Ge, a coarser mesh of k-points changes the gradient by 14%.", "By Löwdin's projections, Ge's p orbital along the axis of Vzz holds 0.72 electrons, and the two across it 0.73 each on average. These counts move charge from anions to cations, so they compare only between sites with like neighbours, and to about 0.03 electron. In our tests an imbalance of under 0.2 electron followed the gradient poorly.", "At Ag1, Ag2, Te1, Te2 and Te3, a coarser mesh of k-points may change the gradient by up to a quarter, or by 0.04 × 10²¹ V/m² where it is small."]}, "run_times": {"this_property": ["r²SCAN+rVV10 single point with electric field gradients, 2 runs (11 atoms): 15 s (675 k-points) and 15 s (361 k-points) on 16 vCPUs (Intel Xeon).", "r²SCAN+rVV10 single point (11 atoms, 361 k-points): 20 s on 16 vCPUs (Intel Xeon).", "Together these used 13 vCPU-minutes."]}}